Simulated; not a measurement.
{"formula": "NdSbOSe2", "space_group": "P4/nmm", "property": "relaxed structure and formation energy", "method": {"name": "r²SCAN+rVV10", "program": "our DFT code", "known_error": "On layered crystals in our tests, it missed measured formation enthalpies by 0.08 eV per atom and volumes by 1.9% on average. Its competing phases and elements may have used any of our builds. Put on one zero, their energies agreed within 0.13 meV per atom in nine of ten, but about one magnetic run in fifty ended in another state."}, "notes": ["A learned potential took the relaxation's first steps, and DFT finished it. No distortion of lower symmetry was looked for, except any that an order of spins or orbitals brings, so the crystal may be unstable against one.", "The values with spin–orbit coupling rest on a further run, with no atom moved. All the others leave it out.", "The hull is built from a list of measured and predicted phases of these elements, in the same method. Most of those were relaxed by a learned potential and then loosely by DFT, which in a few left the potential's cell as it was.", "A label such as Se1 counts that element's sites, in the structure's order.", "The formation energy is relative to double hcp Nd, rhombohedral Sb, O₂ molecules and trigonal Se.", "Our list of phases has no other structure of this formula, so none was compared.", "Nd is calculated as trivalent, with its 4f electrons held in the core, so their moment and levels are left out. Its PAW file is pslibrary's, regenerated with an added f projector that was set by agreement with VASP.", "Holding 4f in the core leaves false steps in formation energy from one lanthanide to the next. In our tests against measurement, and relative to La₂O₃, the sesquioxides in plain r²SCAN are bound too weakly by 0.4 eV for each Pr, 0.25 for Nd and 0.1 for Sm, and too strongly by up to 0.1 for Tb to Er and 0.2 for Tm. Gd's and Lu's, with 4f in the valence, are 0.15 and 0.2 too weak on that scale. The steps are smaller in alloys. The energy above the hull mostly cancels these steps. A frozen 4f shell overstates the lanthanides' contraction. In our r²SCAN tests against measured cells, insulators' volumes were typically 2% too large with Pr or Nd and 1 to 2% too small with Dy to Tm, against 0.5% too large with Y, La or Lu.", "Its values with spin–orbit coupling are our DFT code's without it, plus the changes that VASP finds in r²SCAN, since our DFT code can't add it with our PAW files that hold 4f electrons in the core."], "caution": "Some of these results are doubtful; see the notes after them.", "values": {"formation_energy_eV_per_atom": -1.82, "energy_above_hull_meV_per_atom": 0, "band_gap_eV": 0.0, "states_at_fermi_level_per_eV_per_atom": 0.007, "unenhanced_sommerfeld_coefficient_mJ_per_K2_per_mol_of_atoms": 0.016, "density_g_per_cm3": 6.26, "volume_Å3_per_atom": 23.35, "magnetic_order_without_4f_moments": "none", "formation_energy_with_spin_orbit_eV_per_atom": -1.813, "dimensions_of_bonding": 2, "is_polar": false, "nearest_neighbours_Å": {"Nd–O": 2.34, "Sb–Se": 2.54}, "neighbours": {"Nd": "4 O at 2.34 Å and 4 Se at 3.23 Å [1 more Se at 3.92 Å]", "Sb": "5 Se (1 at 2.54 and 4 at 2.87 Å) [SbSe₅ square pyramid]", "O": "4 Nd at 2.34 Å", "Se1": "4 Sb at 2.87 Å", "Se2": "1 Sb at 2.54 Å and 4 Nd at 3.23 Å"}, "shortest_distances_of_other_pairs_Å": {"Nd–Nd": 3.72}, "lowest_mixture_of_other_formulas": [{"formula": "Sb2Se3", "space_group": "Pnma", "share_of_atoms": 0.5, "formation_energy_eV_per_atom": -0.289, "structure_is_from": "the Materials Project"}, {"formula": "Nd2O2Se", "space_group": "P-3m1", "share_of_atoms": 0.5, "formation_energy_eV_per_atom": -3.346, "structure_is_from": "the Materials Project"}], "energy_above_that_mixture_meV_per_atom": -3}, "structure": {"origin_choice": 2, "cell": {"a": 4.029, "c": 14.385}, "sites": [["Nd", "2c", 0.25, 0.25, 0.0832], ["Sb", "2c", 0.25, 0.25, 0.6342], ["O", "2a", 0.75, 0.25, 0], ["Se", "2c", 0.25, 0.25, 0.3903], ["Se", "2c", 0.25, 0.25, 0.8105]], "relaxed_in": "r²SCAN+rVV10", "before_relaxation": {"source": "a calculated one, made by putting other elements into a structure from the Materials Project or the Crystallography Open Database and relaxing it with the learned potential PET-OMat", "space_group": "P4/nmm", "origin_choice": 2, "cell": {"a": 4.05, "c": 14.757}, "sites": [["Nd", "2c", 0.25, 0.25, 0.0814], ["Sb", "2c", 0.25, 0.25, 0.6372], ["O", "2a", 0.75, 0.25, 0], ["Se", "2c", 0.25, 0.25, 0.3915], ["Se", "2c", 0.25, 0.25, 0.8117]]}}, "notes_on_the_results": {"notes": ["The states at the Fermi level are averaged over about 0.1 eV. The mesh of k-points doesn't resolve so few, so they and the Sommerfeld coefficient are only rough.", "Through its 4 O and 4 Se, Nd shares faces with 4 Nd, edges with 4 Nd, and corners with 4 Nd and 4 Sb. Through its 5 Se, Sb shares edges with 4 Sb, and corners with 4 Nd and 4 Sb (Sb–Se–Sb 166°).", "The strongest bonds, judged by their lengths, form layers, and the shortest contact between those is Sb–Se at 3.51 Å.", "No moments survive from a start with parallel spins.", "Any gap is under 0.05 eV, as the valence and conduction bands touch or nearly do. They are at most 0.01 eV apart.", "In VASP's r²SCAN, the gap with spin–orbit coupling is 0.12 eV. Its band edges weren't searched for again with spin–orbit coupling, so its gap with that may be too wide. Its two gaps alone don't show whether spin–orbit coupling has inverted the bands. That doesn't show what the gap in our DFT code's r²SCAN+rVV10 would be with the coupling.", "Its bands, in r²SCAN+rVV10, touch or overlap only slightly, and that functional can close a real gap."]}, "run_times": {"relaxation_and_ground_state": ["The learned potential PET-OMat, first guess at the structure, which DFT may not use (10 atoms): 6 s on 4 vCPUs (AMD EPYC).", "Our DFT code, r²SCAN+rVV10 single point, 3 runs (10 atoms): from 5 s (50 k-points, light settings) to 8 s (36 k-points, spin-polarised) on 4 vCPUs, summing to 20 s.", "Our DFT code, r²SCAN+rVV10 single point (10 atoms, 256 k-points): 3 s on one H100 GPU.", "Our DFT code, r²SCAN+rVV10 relaxation, 2 runs (10 atoms): 16 s (243 k-points, 5 steps) and 21 s (72 k-points, 7 steps) on 4 vCPUs.", "Our DFT code, r²SCAN+rVV10 single point with band energies, 2 runs (10 atoms, 128 k-points): 8 s (bands at 35 k-points) and 15 s (bands at 81 k-points) on 4 vCPUs (AMD EPYC).", "Our DFT code, r²SCAN+rVV10 single point with band energies, 3 runs (10 atoms, 128 k-points): from 5 s (bands at 40 k-points) to 27 s (bands at 317 k-points) on 16 vCPUs, summing to 44 s."]}}